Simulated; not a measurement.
{"formula": "Na4Ga2S5", "space_group": "P2_1/c", "property": "Bader charges", "method": {"name": "r²SCAN, with Bader's analysis of the density", "program": "our DFT code", "known_error": "In our tests on over 100 crystals, our DFT code's and VASP's mean charges of an element differed by 0.01 e in the median, and by about 0.3 e at most, in perchlorates, where our DFT code's match a calculation with all the electrons."}, "notes": ["Sites are numbered by element in the order of the structure's list, and are given only where an element's atoms differ by 0.05 e or more.", "A Bader charge is not an oxidation state: in a salt it's usually smaller, and in an alloy it also counts how the atoms share the space.", "Our own script averages the atoms' charges, and gives any maximum of the density on a bond between two like atoms of a non-metal or metalloid to those atoms.", "The remaining notes are on the crystal's structure and ground state.", "The gap in r²SCAN is typically 20 to 30% too narrow, by our tests."], "structure": {"cell": {"a": 7.966, "b": 6.113, "c": 19.849, "beta": 91.26}, "sites": [["Na", "4e", 0.077, 0.2442, 0.0435], ["Na", "4e", 0.1109, 0.5025, 0.2006], ["Na", "4e", 0.3464, 0.5226, 0.7832], ["Na", "4e", 0.4027, 0.5397, 0.6024], ["Ga", "4e", 0.1661, 0.0672, 0.8658], ["Ga", "4e", 0.3456, 0.5864, 0.9636], ["S", "4e", 0.0914, 0.0227, 0.1728], ["S", "4e", 0.1346, 0.0702, 0.4024], ["S", "4e", 0.2576, 0.5635, 0.4706], ["S", "4e", 0.3684, 0.014, 0.7928], ["S", "4e", 0.3892, 0.0242, 0.5745]], "relaxed_in": "r²SCAN", "starting_structure": "a calculated one from the Materials Project"}, "values": {"mean_charges_e": {"Na": 0.87, "Ga": 1.3, "S": -1.21}, "charges_of_unlike_sites_e": {"S1": -1.31, "S2": -1.16, "S3": -1.15, "S4": -1.3, "S5": -1.12}, "mean_basin_volumes_Å3": {"Na": 9.8, "Ga": 12.4, "S": 35.5}}, "ground_state": {"method": "r²SCAN", "program": "our DFT code", "energy_above_hull_meV_per_atom": 0, "magnetic_order": "none"}, "run_times": {"this_property": ["Our DFT code, r²SCAN single point with Bader charges (44 atoms, 40 k-points): 34 s on 16 vCPUs (AMD EPYC)."]}}